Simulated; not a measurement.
{"formula": "V5Mo4Pd", "space_group": "P4/mmm", "property": "Bader charges", "method": {"name": "r²SCAN, with Bader's analysis of the density", "program": "our DFT code", "known_error": "In our tests on over 100 crystals, our DFT code's and VASP's mean charges of an element differed by 0.01 e in the median, and by about 0.3 e at most, in perchlorates, where our DFT code's match a calculation with all the electrons."}, "notes": ["Sites are numbered by element in the order of the structure's list, and are given only where an element's atoms differ by 0.05 e or more.", "A Bader charge is not an oxidation state: in a salt it's usually smaller, and in an alloy it also counts how the atoms share the space.", "Our own script averages the atoms' charges, and gives any maximum of the density on a bond between two like atoms of a non-metal or metalloid to those atoms.", "Electrons between the atoms, as in an electride, count as an atom's unless the density has a maximum there.", "The remaining notes are on the crystal's structure and ground state.", "r²SCAN can give a metal moments that are too large, or that the real one lacks, and can choose the wrong order."], "caution": "The crystal's structure or ground state is in some doubt; see the notes after the results.", "structure": {"cell": {"a": 3.07, "c": 15.246}, "sites": [["V", "1a", 0, 0, 0], ["V", "2g", 0, 0, 0.2002], ["V", "2g", 0, 0, 0.3941], ["Mo", "2h", 0.5, 0.5, 0.0998], ["Mo", "2h", 0.5, 0.5, 0.3007], ["Pd", "1d", 0.5, 0.5, 0.5]], "relaxed_in": "r²SCAN", "starting_structure": "a calculated one from the Alexandria database"}, "values": {"mean_charges_e": {"V": 0.73, "Mo": -0.63, "Pd": -1.11}, "charges_of_unlike_sites_e": {"V1": 0.65, "V2": 0.67, "V3": 0.83}, "mean_basin_volumes_Å3": {"V": 10.7, "Mo": 17.8, "Pd": 19.0}}, "ground_state": {"method": "r²SCAN", "program": "our DFT code", "energy_above_hull_meV_per_atom": 34, "magnetic_order": "ferromagnetic", "kind_of_order_is_decided_in_this_method": false}, "notes_on_the_results": {"notes": ["The remaining notes are on the crystal's structure and ground state.", "The magnetic order is undecided, since the lowest states are too close to rank with confidence."]}, "run_times": {"this_property": ["Our DFT code, r²SCAN single point with Bader charges (10 atoms, 800 k-points, spin-polarised): 42 s on 16 vCPUs (AMD EPYC)."]}}